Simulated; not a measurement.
{"formula": "Ag2TiTeO6", "space_group": "R3", "property": "phonon spectrum", "method": {"name": "harmonic phonons by finite displacements in r²SCAN", "program": "The DFT code for the forces and phonopy 4.13 for the interpolation, with our own scripts for the force constants and sums", "known_error": "In our tests of r²SCAN on insulators without moments, the highest optical frequency at Γ, without any longitudinal shift, was typically 1.3% from the measured one (91 crystals) and the entropy at 298 K 1.2% (62), with nine in ten within about 6 and 4%, but one soft polar mode was 30% too low."}, "notes": ["The force constants are from frozen waves at 4 distinct wavevectors, on a superlattice that is at least 10 Å across.", "The LO–TO splitting is from Born charges and ε∞ found by perturbation theory with r²SCAN.", "The optical frequencies at Γ are without the shift of the longitudinal modes.", "The sums over the modes are given whether or not the crystal survives to each temperature, and leave out anharmonicity and thermal expansion.", "An instability between the calculated wavevectors could be missed, as could a weak one to a uniform strain.", "The Debye temperature is that of a Debye spectrum with the same mean frequency, and can lie far from the usual one, which rests on the sound waves.", "Wavevectors q are in the reciprocal axes of the conventional cell.", "The values leave out spin–orbit coupling.", "The remaining notes are on the crystal's structure and ground state.", "r²SCAN puts Cu's and Ag's filled d levels too high, so such a compound's gap is typically 0.8 to 1.5 eV too narrow, and can close."], "caution": "Some of these results are doubtful; see the notes after them.", "structure": {"cell": {"a": 5.242, "c": 16.59}, "sites": [["Ag", "3a", 0, 0, 0], ["Ag", "3a", 0, 0, 0.2819], ["Ti", "3a", 0, 0, 0.4804], ["Te", "3a", 0, 0, 0.7997], ["O", "9b", 0.0032, 0.3928, 0.0721], ["O", "9b", 0.0588, 0.7121, 0.5368]], "relaxed_in": "r²SCAN", "starting_structure": "a calculated one, made by putting other elements into a structure from the Materials Project or the Crystallography Open Database and relaxing it with the learned potential PET-OMat"}, "values": {"has_imaginary_modes": null, "highest_frequency_cm-1": 692, "optical_frequencies_at_gamma_cm-1": [77, 77, 85, 90, 90, 115, 160, 199, 199, 274, 285, 309, 309, 345, 345, 413, 413, 483, 483, 530, 535, 535, 582, 643, 651, 651, 669], "highest_longitudinal_frequency_at_gamma_cm-1": 688, "frequencies_at_zone_boundary_cm-1": {"q = (0, 0, 3/2)": [8, 8, 62, 62, 80, 96, 96, 112, 116, 155, 202, 202, 268, 289, 312, 312, 346, 346, 407, 407, 486, 486, 545, 545, 549, 641, 646, 647, 647, 683], "q = (1/2, 0, 1/2)": [45, 55, 58, 70, 85, 86, 90, 128, 136, 191, 221, 229, 242, 256, 290, 299, 348, 362, 434, 443, 484, 493, 551, 556, 572, 618, 639, 655, 665, 692], "q = (0, 1/2, 1)": [47, 58, 61, 65, 72, 84, 91, 130, 145, 194, 216, 235, 247, 253, 288, 298, 345, 363, 434, 447, 483, 501, 546, 568, 576, 613, 637, 656, 670, 677]}, "dispersion_cm-1": {"(ζ, 0, 0)": {"ζ = 0": [0, 0, 0, 77, 77, 85, 91, 98, 115, 160, 199, 200, 273, 285, 309, 330, 345, 358, 413, 441, 483, 526, 530, 535, 582, 623, 643, 651, 669, 688], "ζ = 3/4*": [32, 51, 67, 73, 76, 87, 92, 114, 141, 155, 210, 215, 259, 269, 300, 320, 347, 358, 417, 433, 486, 506, 545, 554, 574, 609, 639, 651, 658, 685], "ζ = 3/2": [47, 58, 61, 65, 72, 84, 91, 130, 145, 194, 216, 235, 247, 253, 288, 298, 345, 363, 434, 447, 483, 501, 546, 568, 576, 613, 637, 656, 670, 677]}, "(ζ, ζ, 0)": {"ζ = 0": [0, 0, 0, 77, 77, 85, 91, 98, 115, 160, 199, 200, 273, 285, 309, 330, 345, 358, 413, 441, 483, 526, 530, 535, 582, 623, 643, 651, 669, 688], "ζ = 1/3*": [50, 60, 65, 69, 81, 87, 124, 127, 132, 196, 211, 224, 240, 246, 304, 322, 323, 361, 435, 442, 487, 490, 556, 562, 576, 611, 639, 661, 669, 677], "ζ = 1/2": [47, 58, 61, 65, 72, 84, 91, 130, 145, 194, 216, 235, 247, 253, 288, 298, 345, 363, 434, 447, 483, 501, 546, 568, 576, 613, 637, 656, 670, 677]}, "(0, 0, ζ)": {"ζ = 0": [0, 0, 0, 77, 77, 85, 91, 91, 147, 161, 199, 199, 274, 285, 309, 309, 345, 345, 413, 413, 483, 483, 535, 535, 549, 643, 645, 651, 651, 682], "ζ = 3/4*": [3, 6, 64, 69, 69, 84, 94, 94, 140, 158, 200, 201, 270, 287, 310, 311, 345, 346, 407, 413, 484, 486, 537, 543, 549, 642, 646, 648, 650, 683], "ζ = 3/2": [8, 8, 62, 62, 80, 96, 96, 112, 116, 155, 202, 202, 268, 289, 312, 312, 346, 346, 407, 407, 486, 486, 545, 545, 549, 641, 646, 647, 647, 683]}}, "density_of_states": {"bin_width_cm-1": 40, "percent_of_modes": [2, 14, 9, 6, 2, 7, 6, 6, 6, 2, 4, 2, 7, 6, 5, 5, 8, 3]}, "mean_frequency_cm-1": 332, "mean_frequency_by_element_cm-1": {"Ag": 78, "Ti": 310, "Te": 239, "O": 436}, "debye_temperature_of_the_mean_frequency_K": 637, "widest_gap_cm-1": 43, "branch_groups": [{"branches": 18, "range_cm-1": [0, 363], "kinetic_energy_percent": {"O": 41, "Ag": 33, "Te": 13, "Ti": 13}}, {"branches": 2, "range_cm-1": [406, 447], "kinetic_energy_percent": {"O": 86}}, {"branches": 10, "range_cm-1": [482, 692], "kinetic_energy_percent": {"O": 90}}], "zero_point_energy_meV_per_atom": 61.7, "vibrational_free_energy_meV_per_atom": {"50 K": 61, "100 K": 58, "200 K": 45, "298 K": 24, "600 K": -77, "1000 K": -266}, "vibrational_entropy_J_per_K_mol_atoms": {"50 K": 3.3, "100 K": 8.3, "200 K": 16.9, "298 K": 24.0, "600 K": 39.1, "1000 K": 51.3}, "isochoric_heat_capacity_J_per_K_mol_atoms": {"50 K": 5.1, "100 K": 9.4, "200 K": 15.8, "298 K": 19.4, "600 K": 23.2, "1000 K": 24.3}, "isochoric_specific_heat_at_298_K_J_per_g_K": 0.399, "mean_on_site_force_constant_N_per_m": {"Ag": 47, "Ti": 346, "Te": 679, "O": 209}, "rms_displacement_along_one_axis_at_298_K_Å": null, "rms_displacement_along_one_axis_at_0_K_Å": null, "rms_displacement_by_axis_at_298_K_Å": null}, "ground_state": {"method": "r²SCAN", "program": "dft", "energy_above_hull_meV_per_atom": 0, "magnetic_order": "none"}, "notes_on_the_results": {"notes": ["No mode is imaginary at the wavevectors that were calculated. Between them the interpolation dips to 8i cm⁻¹ in a few modes, which is probably its own error.", "The mode of 8 cm⁻¹ at q = (0, 0, 3/2) is within the calculation's noise of zero, and so might be imaginary.", "The zone's boundary is listed only where a wave doubles the cell. The softest mode there has 33% of its kinetic energy on Te, 29% on Ag, 25% on O and 13% on Ti, and moves the atoms mostly perpendicular to c.", "The displacements are unsettled and may be far off, and the sums at 50 to 200 K are less sure than the rest, since they rest on the longest waves, which the interpolation makes too soft.", "The dispersion's lines are in the reciprocal axes of the conventional cell, and run from Γ up to the wave that doubles the primitive cell. A point with * is interpolated, which is least sure for the lowest branches, and can make a real mode imaginary. At ζ = 0 the longitudinal modes have their shift for that direction. Here the interpolation may well make the lowest modes too soft."]}, "run_times": {"this_property": ["r²SCAN single point, 21 runs (10 atoms, 200 k-points): 20 to 31 s each on 4 vCPUs (AMD EPYC), summing to 9.8 min.", "r²SCAN single point, 72 runs (20 atoms, 100 k-points): 15 to 21 s each on 16 vCPUs (AMD EPYC), summing to 21 min.", "r²SCAN DFPT permittivity and Born charges with their ground state (10 atoms, 196 k-points, further k-points of its own for the field's response): 52 s on 16 vCPUs (AMD EPYC).", "phonopy, phonon spectrum and thermal properties from given force constants (10 atoms): 6 s on 4 vCPUs (AMD EPYC).", "phonopy, phonon density of states from given force constants (10 atoms): 4 s on 4 vCPUs (AMD EPYC).", "phonopy, phonon dispersion from given force constants (10 atoms): 2 s on 4 vCPUs (AMD EPYC).", "Together these used 6.6 vCPU-hours."]}}